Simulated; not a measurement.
{"formula": "YGa2", "space_group": "P6/mmm", "property": "plasma frequency and Fermi velocity", "method": {"name": "r²SCAN", "program": "The DFT code and BoltzTraP2 26.3.1", "known_error": "In our tests on 28 metals, its plasma frequencies missed the measured ones by 13% in the median and were mostly too high, most of all in the magnets Fe and FeSn, at 1.7 and 2.6 times the measured."}, "notes": ["BoltzTraP2 interpolated the bands from 270 irreducible k-points. The sums over the Fermi surface are at 300 K, without spin–orbit coupling. The plasma frequency is Drude's, unscreened. All electrons are taken to have one mean free path λ, which isn't calculated. Correlations that make electrons heavier are left out."], "caution": "The crystal's structure or ground state is in some doubt; see the notes after the results.", "values": {"plasma_frequency_eV": 4.78, "rms_fermi_velocity_1e5_m_per_s": 7.03, "resistivity_times_mean_free_path_1e-16_ohm_m2": 15.7, "lowest_plasma_frequency_eV": 4.18, "highest_plasma_frequency_eV": 5.05, "resistivity_times_mean_free_path_along_best_axis_1e-16_ohm_m2": 14.5, "resistivity_times_mean_free_path_along_worst_axis_1e-16_ohm_m2": 18.8}, "structure": {"cell": {"a": 4.176, "c": 4.135}, "sites": [["Y", "1a", 0, 0, 0], ["Ga", "2d", "1/3", "2/3", 0.5]], "relaxed_in": "r²SCAN", "starting_structure": "a measured one from the Crystallography Open Database"}, "ground_state": {"method": "r²SCAN", "program": "dft", "energy_above_hull_meV_per_atom": 0, "magnetic_order": "none"}, "notes_on_the_results": {"notes": ["The plasma frequency is 5.05 eV in the ab plane and 4.18 along c, with a root mean square of 4.78.", "The resistivity times λ is 14.5 × 10⁻¹⁶ Ω m² in the ab plane and 18.8 along c, with a harmonic mean of 15.7.", "The remaining notes are on the crystal's structure and ground state.", "Learned potentials relaxed some other structures of this formula and put them higher, and DFT didn't calculate them, so one may still be lower."]}, "run_times": {"this_property": ["r²SCAN single point with band energies, 3 runs (3 atoms, 10×10×10 k-mesh): from 4 s (bands at 96 k-points) to 6 s (bands at 270 k-points) on 4 vCPUs (AMD EPYC), summing to 15 s.", "BoltzTraP2, band interpolation and Boltzmann transport, 2 runs (3 atoms, 3 bands): 5 s (96 irreducible k-points) and 5 s (270 irreducible k-points) on 4 vCPUs (AMD EPYC).", "Together these used 1.7 vCPU-minutes."]}}